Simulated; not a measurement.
{"formula": "SiB3", "space_group": "Imma", "property": "orbital make-up of the electronic states", "method": {"name": "r²SCAN, with Löwdin's projections of the states", "program": "our DFT code", "known_error": "In our tests on 61 crystals, our DFT code and VASP agreed within 0.05 eV on a centre and 1 point on a share nine times in ten, but another choice of orbitals often changes a share by 10 to 60% of itself, and typically moves a centre by 0.1 eV, or by 0.3 for an early metal's d and 0.7 for a metal's p."}, "notes": ["Our DFT code projects the states on free atoms' orbitals, made orthogonal by Löwdin's method, and our own script averages over energy, so counts and shares are approximate.", "A shell's centre is the mean energy of the middle 80% of its filled states, over all its element's atoms, and its marks are the means around their 10% and 90% points. Its count includes its share of the bonds, so a formally empty shell has one too.", "Energies are from the valence-band top, and states are counted down to −17 eV. A shell may have gaps between its marks, so its centre is a mean and needn't be a level. Weight in a distant band can pull a mark far out, and the centre too.", "The shares of the highest filled and the lowest empty state are means over any states that are degenerate with them. Those within 0.3 eV can differ, since a flatter band nearby can outweigh that state.", "The rest of the states lies in shells that aren't named, such as most elements' outer s, or in no orbital, as between the atoms.", "The remaining notes are on the crystal's structure and ground state.", "The gap in r²SCAN is typically 20 to 30% too narrow, by our tests."], "structure": {"cell": {"a": 8.364, "b": 12.555, "c": 6.205}, "sites": [["Si", "8h", 0, 0.1546, 0.0025], ["Si", "8i", 0.2315, 0.25, 0.5637], ["B", "8h", 0, 0.0691, 0.7287], ["B", "8h", 0, 0.0744, 0.2764], ["B", "16j", 0.1107, 0.1126, 0.5027], ["B", "16j", 0.1749, 0.0016, 0.3447]], "relaxed_in": "r²SCAN", "starting_structure": "a calculated one from the Materials Project"}, "values": {"filled_shells": {"Si 3p": {"electrons_per_atom": 2.5, "centre_eV": -3.15, "lower_mark_eV": -8.6, "upper_mark_eV": -0.7}, "B 2p": {"electrons_per_atom": 2.4, "centre_eV": -4.5, "lower_mark_eV": -10.7, "upper_mark_eV": -1.0}}, "shares_within_0.3_eV_of_the_valence_band_top_percent": {"B 2p": 71, "Si 3p": 23, "the rest": 6}, "shares_within_0.3_eV_of_the_conduction_band_bottom_percent": {"B 2p": 46, "Si 3p": 45, "the rest": 9}, "shares_of_the_highest_filled_state_percent": {"B 2p": 90, "Si 3p": 7, "the rest": 4}, "shares_of_the_lowest_empty_state_percent": {"B 2p": 45, "Si 3p": 43, "the rest": 12}}, "ground_state": {"method": "r²SCAN", "program": "our DFT code", "energy_above_hull_meV_per_atom": 0, "magnetic_order": "none"}, "run_times": {"this_property": ["Our DFT code, r²SCAN single point with density of states (32 atoms, 5×5×5 k-mesh, 11×11×11 k-mesh for the density of states): 77 s on 16 vCPUs (AMD EPYC)."]}}